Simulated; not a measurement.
{"material": "amorphous SiO₂/largely crystalline HfO₂ with an oxide layer of 50% Sm and 50% Te", "family": "dipole layers between amorphous silica and largely crystalline hafnia", "design": {"dopant": "Sm", "codopant": "Te", "share": 50}, "added_cations_1e14_per_cm2": {"Sm": 3.63, "Te": 3.63}, "method": "Learned potentials made this structure. NEP89 quenched the two films, and PET-MAD relaxed them, and then, with every mass set to 25 u, melted the middle of the stack at 5000 K, held it at 3200 K for 4.5 ps, cooled it to 1400 K in 9 ps and then to 100 K, and relaxed it. r²SCAN in our DFT code at 500 eV (PAW, Γ point, dipole correction) then relaxed it for up to 12 steps, towards 0.12 eV/Å. Atoms tagged 0 stayed where the potentials put them, and those tagged 2 moved as one body. The undoped stacks' and crystalline oxides' values were calculated beforehand in our DFT code, with the same PAW files. A threshold shift is the vacuum step of a blank, which is the same stack with a layer of HfO₂, less this stack's. The learned potential is poor for open 4f shells, so it melted Y in place of Sm, and only the DFT relaxation tells the two apart. There Sm is trivalent, with its 4f electrons held in the core, so their levels are left out of the gap.", "check_against_measurements": "This method missed its check: for six elements, differences between mean shifts were 0.32 V off, where 0.25 was allowed and predicting no change gives 0.44. That supports a large change's direction, and not its size. The other quantities are unchecked. No measured shift was compared for Sm. No measured shift was compared for Te.", "limits": "There is no silicon channel, gate metal or fixed charge, and the layer was put at the interface by hand. The potentials have no explicit long-range electrostatics. PET-MAD's energies favour large dipoles more than r²SCAN's do, so it probably exaggerates differences between layers. The slab's free faces can set its gap. The melt's height is fixed by an assumed volume for each oxide, which the added thickness mostly repeats.", "note": "This is one small glass. Its step scatters from glass to glass by 0.6 to 1.2 V, depending on the layer, so only the mean of many is a prediction. A state's shares are as our DFT code divides it among the atoms, and another division would give other shares.", "caution": "Some of these results are doubtful; see the notes after them.", "zero_of_the_shifts": "The blank only adds HfO₂ to HfO₂, which should shift nothing, yet its vacuum step lies 0.26 ± 0.05 V from that of the stack with no layer, for an unknown cause. So the zero of these shifts is unsure by about that much, and those from the blank were mostly more negative than the measured ones.", "threshold_shift_of_all_cells_V": {"mean": -0.492, "standard_error": 0.078, "cells": 128, "mean_from_the_stack_with_no_layer": -0.228}, "r2SCAN": {"vacuum_step_hafnia_less_silica_eV": 0.679, "slab_gap_eV": 2.504, "highest_filled_state_shares": {"O": 0.95, "Si": 0.0, "Hf": 0.05, "Te": 0.0, "Sm": 0.0}, "lowest_empty_state_shares": {"O": 0.45, "Si": 0.07, "Hf": 0.0, "Te": 0.47, "Sm": 0.0}, "threshold_shift_V": -1.969, "largest_force_left_eV_per_angstrom": 0.315, "dopants": {"Sm": {"effective_coordination_number": 6.1, "oxygen_bond_angstrom": 2.36, "share_of_its_oxygens_on_Si": 0.22, "share_of_its_oxygens_on_Hf": 0.61}, "Te": {"effective_coordination_number": 2.91, "oxygen_bond_angstrom": 1.879, "share_of_its_oxygens_on_Si": 0.42, "share_of_its_oxygens_on_Hf": 0.25}}, "Si_O_Si_bridges": 43, "oxygens_on_one_Si": 10, "O_O_bonds": 0}, "structure_from_the_learned_potentials": {"cell_angstrom": [10.5, 10.5, 30.0], "elements": "O O O Si O Si Si Si Si O O O Si O O Si O O Si O Si O O Si O Si O Si O Si O O O O O Si O O Si O Si O O O O O O Si O O O O O O O Si O Si Si Si Si O Si O O O O O Si O O O O Hf O Hf Hf O O O O O O O O O Hf Hf O O O Hf O Hf O O O O Hf O Hf O O O Hf O Hf Hf O O O O Hf Hf Hf O Hf Hf O Hf O O O Hf Hf Hf O O O Hf O Hf O O O O O O O O Hf O O O O O Te O Sm O O Te O Sm O Te O O Sm O Sm O O O O Te", "tags": "1010011110010111110000110000100011111101010100100001000111101011010101002212212212222111212111222221221121112122122111121111221212211121211112221111111111111111111111", "positions_angstrom": [[6.782, 0.278, 14.805], [8.64, 5.703, 7.719], [2.02, 9.737, 9.271], [5.654, 4.928, 6.909], [6.681, 10.021, 9.018], [5.62, 2.009, 9.47], [3.862, 4.007, 11.108], [8.359, 4.257, 13.911], [1.564, 4.792, 9.445], [6.353, 4.644, 8.355], [8.553, 8.902, 7.6], [2.955, 2.84, 11.8], [1.719, 0.686, 8.7], [8.906, 0.618, 12.433], [9.444, 6.378, 11.472], [10.327, 0.401, 13.397], [4.697, 0.801, 10.007], [0.789, 1.496, 12.606], [2.967, 1.622, 6.13], [2.766, 3.223, 5.819], [8.082, 9.222, 9.098], [2.188, 3.916, 8.188], [9.105, 10.305, 9.819], [2.048, 1.521, 11.584], [8.873, 7.211, 5.571], [7.969, 4.474, 8.565], [9.904, 9.843, 5.559], [2.728, 4.519, 6.773], [2.872, 5.061, 10.359], [0.227, 0.651, 6.1], [0.451, 7.987, 6.941], [4.494, 1.259, 5.637], [8.393, 4.38, 10.089], [7.949, 7.892, 9.969], [0.426, 4.254, 10.496], [3.004, 8.489, 9.392], [1.452, 1.576, 10.039], [5.264, 9.374, 11.518], [8.563, 2.838, 6.177], [2.895, 0.18, 11.823], [8.208, 5.837, 6.148], [7.069, 1.864, 10.324], [2.876, 1.287, 7.725], [3.827, 8.934, 13.557], [8.455, 3.114, 7.791], [5.592, 3.574, 6.043], [6.79, 4.349, 13.527], [9.53, 8.482, 6.387], [0.432, 0.506, 7.716], [6.58, 5.996, 6.1], [1.726, 0.815, 5.438], [4.546, 8.801, 9.076], [4.114, 5.325, 7.034], [0.811, 6.047, 8.727], [7.326, 1.817, 5.762], [8.03, 7.246, 11.479], [2.96, 8.152, 11.004], [3.623, 9.263, 12.028], [5.372, 9.844, 9.93], [1.43, 6.865, 7.475], [5.947, 5.58, 12.845], [1.761, 5.754, 6.324], [9.544, 4.798, 11.171], [4.874, 3.325, 10.02], [8.563, 4.352, 5.492], [0.513, 5.186, 16.61], [5.712, 1.647, 7.876], [9.218, 3.936, 12.513], [5.797, 2.002, 6.305], [8.933, 5.536, 14.65], [2.737, 7.598, 8.105], [9.898, 2.016, 5.796], [8.16, 3.026, 22.748], [9.634, 10.025, 24.133], [4.236, 1.252, 20.752], [9.636, 3.025, 24.133], [1.797, 8.274, 23.03], [6.785, 10.027, 18.949], [0.43, 4.773, 24.501], [2.91, 6.524, 22.745], [1.285, 2.763, 18.657], [5.631, 6.526, 22.551], [8.489, 1.276, 24.561], [3.238, 4.775, 24.559], [8.158, 6.528, 22.749], [3.954, 2.826, 18.821], [5.317, 3.036, 20.4], [2.842, 8.303, 19.303], [0.429, 8.275, 24.504], [9.366, 6.435, 18.686], [5.63, 10.025, 22.552], [5.38, 10.015, 20.444], [4.309, 4.8, 20.494], [0.19, 6.49, 20.361], [0.383, 3.024, 22.545], [5.678, 1.274, 24.508], [2.912, 3.025, 22.745], [8.489, 8.277, 24.562], [4.384, 3.024, 24.135], [6.764, 1.243, 20.916], [7.047, 1.276, 23.037], [3.236, 1.276, 24.558], [6.855, 6.513, 18.965], [9.291, 10.095, 18.776], [7.048, 4.776, 23.035], [4.236, 8.304, 20.787], [5.384, 6.543, 20.393], [0.132, 10.008, 20.402], [0.381, 10.024, 22.546], [6.775, 4.758, 20.897], [0.381, 6.525, 22.546], [8.49, 4.778, 24.561], [8.005, 8.272, 19.105], [7.045, 8.276, 23.038], [1.799, 4.773, 23.03], [1.547, 1.272, 20.864], [9.264, 6.352, 16.558], [2.816, 1.244, 19.261], [9.499, 4.778, 20.599], [4.381, 10.024, 24.136], [1.535, 8.345, 20.909], [9.504, 1.234, 20.705], [1.498, 4.722, 20.786], [8.005, 4.738, 19.204], [1.798, 1.275, 23.029], [9.634, 6.525, 24.133], [9.509, 8.245, 20.504], [5.678, 4.774, 24.505], [1.513, 6.743, 18.892], [4.381, 6.524, 24.136], [5.633, 3.024, 22.551], [7.998, 1.249, 19.301], [1.254, 2.932, 15.417], [10.461, 7.795, 15.512], [3.236, 8.275, 24.557], [6.777, 8.288, 20.864], [0.429, 1.276, 24.501], [6.758, 2.97, 18.966], [4.083, 6.78, 18.797], [9.247, 2.946, 18.928], [0.187, 3.027, 20.414], [2.909, 10.025, 22.746], [8.158, 10.026, 22.749], [5.677, 8.275, 24.51], [8.463, 2.855, 14.814], [6.827, 6.143, 11.575], [8.914, 1.465, 10.721], [9.988, 0.522, 14.934], [10.157, 9.732, 16.752], [5.668, 6.77, 13.856], [8.379, 4.612, 17.114], [1.504, 8.33, 14.481], [7.875, 8.361, 12.591], [6.142, 8.836, 13.734], [1.388, 10.007, 18.767], [7.032, 1.852, 15.753], [3.269, 4.727, 16.54], [3.94, 10.043, 18.892], [10.057, 3.077, 16.906], [8.341, 1.316, 17.001], [2.86, 4.842, 18.818], [8.449, 8.193, 17.022], [1.852, 9.539, 15.819], [0.561, 9.431, 13.147], [4.627, 4.835, 12.243], [1.902, 4.673, 15.324]]}, "structure_after_r2SCAN": {"cell_angstrom": [10.5, 10.5, 30.0], "elements": "O O O Si O Si Si Si Si O O O Si O O Si O O Si O Si O O Si O Si O Si O Si O O O O O Si O O Si O Si O O O O O O Si O O O O O O O Si O Si Si Si Si O Si O O O O O Si O O O O Hf O Hf Hf O O O O O O O O O Hf Hf O O O Hf O Hf O O O O Hf O Hf O O O Hf O Hf Hf O O O O Hf Hf Hf O Hf Hf O Hf O O O Hf Hf Hf O O O Hf O Hf O O O O O O O O Hf O O O O O Te O Sm O O Te O Sm O Te O O Sm O Sm O O O O Te", "tags": "1010011110010111110000110000100011111101010100100001000111101011010101002212212212222111212111222221221121112122122111121111221212211121211112221111111111111111111111", "positions_angstrom": [[6.31, 0.269, 14.488], [8.64, 5.703, 7.719], [1.963, 9.715, 9.26], [5.654, 4.928, 6.909], [6.681, 10.021, 9.018], [5.626, 2.018, 9.481], [3.819, 3.966, 11.099], [8.157, 3.945, 13.532], [1.535, 4.774, 9.426], [6.353, 4.644, 8.355], [8.553, 8.902, 7.6], [3.011, 2.749, 11.828], [1.719, 0.686, 8.7], [8.878, 0.609, 12.315], [9.375, 6.299, 11.522], [10.283, 0.353, 13.258], [4.703, 0.827, 10.027], [0.805, 1.367, 12.483], [2.967, 1.622, 6.13], [2.766, 3.223, 5.819], [8.082, 9.222, 9.098], [2.188, 3.916, 8.188], [9.114, 10.34, 9.732], [2.154, 1.393, 11.594], [8.873, 7.211, 5.571], [7.969, 4.474, 8.565], [9.904, 9.843, 5.559], [2.728, 4.519, 6.773], [2.805, 5.001, 10.367], [0.227, 0.651, 6.1], [0.451, 7.987, 6.941], [4.494, 1.259, 5.637], [8.326, 4.402, 10.081], [8.008, 7.959, 10.075], [0.369, 4.217, 10.404], [3.011, 8.514, 9.382], [1.565, 1.563, 10.043], [5.342, 9.309, 11.426], [8.563, 2.838, 6.177], [2.987, 0.059, 11.921], [8.208, 5.837, 6.148], [7.09, 1.876, 10.284], [2.876, 1.287, 7.725], [3.969, 8.634, 13.536], [8.455, 3.114, 7.791], [5.592, 3.574, 6.043], [6.658, 4.01, 12.957], [9.53, 8.482, 6.387], [0.432, 0.506, 7.716], [6.58, 5.996, 6.1], [1.726, 0.815, 5.438], [4.496, 8.932, 8.957], [4.114, 5.325, 7.034], [0.811, 6.047, 8.727], [7.326, 1.817, 5.762], [7.98, 7.242, 11.571], [3.045, 8.124, 10.965], [3.811, 9.141, 12.059], [5.364, 9.858, 9.908], [1.43, 6.865, 7.475], [5.888, 5.452, 12.745], [1.761, 5.754, 6.324], [9.518, 4.755, 11.121], [4.866, 3.341, 10.009], [8.563, 4.352, 5.492], [0.178, 4.871, 16.113], [5.712, 1.647, 7.876], [9.23, 3.662, 12.294], [5.797, 2.002, 6.305], [8.654, 5.301, 14.163], [2.737, 7.598, 8.105], [9.898, 2.016, 5.796], [7.695, 2.734, 22.175], [9.169, 9.733, 23.56], [3.765, 0.966, 20.196], [9.17, 2.733, 23.56], [1.331, 7.982, 22.456], [6.299, 9.726, 18.359], [-0.036, 4.481, 23.927], [2.444, 6.232, 22.172], [0.861, 2.426, 18.106], [5.165, 6.234, 21.978], [8.023, 0.984, 23.988], [2.772, 4.483, 23.986], [7.693, 6.236, 22.176], [3.54, 2.503, 18.22], [4.871, 2.747, 19.824], [2.401, 8.021, 18.737], [-0.036, 7.983, 23.93], [8.901, 6.292, 18.098], [5.164, 9.733, 21.979], [4.912, 9.733, 19.876], [3.852, 4.511, 19.896], [-0.263, 6.237, 19.81], [-0.082, 2.732, 21.972], [5.212, 0.982, 23.935], [2.446, 2.733, 22.171], [8.024, 7.985, 23.988], [3.918, 2.732, 23.562], [6.287, 0.961, 20.324], [6.582, 0.984, 22.464], [2.771, 0.984, 23.985], [6.39, 6.218, 18.385], [8.792, 9.744, 18.266], [6.583, 4.484, 22.462], [3.776, 8.018, 20.227], [4.921, 6.244, 19.824], [-0.345, 9.716, 19.889], [-0.085, 9.732, 21.973], [6.315, 4.451, 20.305], [-0.084, 6.233, 21.973], [8.025, 4.486, 23.987], [7.516, 7.977, 18.589], [6.58, 7.984, 22.465], [1.334, 4.481, 22.456], [1.078, 0.975, 20.297], [8.907, 6.071, 16.044], [2.384, 0.958, 18.711], [9.041, 4.541, 19.984], [3.915, 9.732, 23.563], [1.072, 8.063, 20.334], [9.04, 0.937, 20.15], [1.026, 4.442, 20.196], [7.547, 4.438, 18.617], [1.332, 0.983, 22.456], [9.169, 6.233, 23.559], [9.021, 7.956, 20.002], [5.213, 4.482, 23.932], [1.022, 6.526, 18.298], [3.916, 6.232, 23.562], [5.168, 2.732, 21.978], [7.551, 0.963, 18.754], [1.159, 2.752, 14.883], [10.314, 7.456, 15.1], [2.771, 7.983, 23.984], [6.318, 8.002, 20.276], [-0.036, 0.984, 23.927], [6.309, 2.687, 18.357], [3.641, 6.536, 18.216], [8.809, 2.662, 18.4], [-0.262, 2.749, 19.866], [2.443, 9.733, 22.172], [7.692, 9.734, 22.175], [5.212, 7.983, 23.937], [8.171, 2.571, 14.414], [6.705, 6.218, 11.536], [8.934, 1.484, 10.643], [9.977, 0.55, 14.807], [9.925, 9.405, 16.376], [5.78, 6.336, 14.039], [8.002, 4.345, 16.558], [1.357, 8.088, 14.15], [7.868, 8.23, 12.799], [6.309, 8.428, 14.386], [0.899, 9.728, 18.209], [6.59, 1.822, 15.39], [2.959, 4.727, 15.867], [3.478, 9.756, 18.316], [9.815, 2.659, 16.348], [7.848, 1.075, 16.545], [2.396, 4.562, 18.169], [7.871, 7.916, 16.223], [1.719, 9.172, 15.564], [0.353, 9.326, 13.014], [4.463, 4.917, 12.197], [1.539, 4.543, 14.75]]}, "notes_on_the_results": {"known_limit": "Where our DFT code holds a lanthanide's 4f shell in the core, it uses pslibrary's PAW files with an added f projector. That projector was set by agreement with VASP, so a repeat in VASP isn't wholly independent. "}, "run_times": ["melt and quench of 2 cells with the learned potential PET-MAD, 64 runs (166 atoms): 2,149 to 7,914 s each on 4 vCPUs (AMD EPYC, Intel Xeon).", "r²SCAN relaxation in our DFT code, 128 runs (166 atoms): 129 to 959 s each on 16 vCPUs (AMD EPYC, Intel Xeon).", "HSE06 single point in our DFT code, 4 runs (166 atoms): 522 to 1,186 s each on 16 vCPUs (AMD EPYC, Intel Xeon)."]}